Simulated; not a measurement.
{"material": "A free film of polar orthorhombic (Pca2₁) HfO2 with (100) faces, 6 layers of cations thick, in a 1×2 cell, at its crystal's own lattice, bare, doped with 1 × (1 Ca for Hf and 1 O vacancy) in the cell", "series": ["A free film of polar orthorhombic (Pca2₁) HfO2 with (100) faces, 6 layers of cations thick, in a 1×2 cell, at its crystal's own lattice, bare, doped with 1 × (a dopant's neutral group) in the cell. What changes is the dopant.", "A free film of HfO2, 6 layers of cations thick, with 4 in each, at its crystal's own lattice, doped with 1 × (1 Ca for Hf and 1 O vacancy) in the cell. What changes is the phase and its face.", "A free film of a compound in the phase polar orthorhombic (Pca2₁) with (100) faces, 6 layers of cations thick, in a 1×2 cell, at its crystal's own lattice, bare, doped with 1 × (1 Ca for the host's cation and 1 O vacancy) in the cell. What changes is the compound."], "method": "Plane-wave PAW DFT in VASP 6.6.1, with static nuclei and a 600 eV cutoff, on a neutral periodic film of Hf23CaO47 with 14 Å of vacuum and a dipole correction. It was cut from the crystal's r²SCAN+rVV10 structure (indexed on a cell of 5.225, 5.015 and 5.038 Å at 90.0°, 90.0° and 90.0°), with a face of 5.015 × 10.076 Å at 90.0°. Energies are on a 2×1 k-mesh that is shifted off Γ. Levels are on a 2×1 one with Γ, which can miss a band's edge, and so are HSE06's energies, as differences from r²SCAN+rVV10's. One-shot HSE06 is HSE06's energy and levels on r²SCAN+rVV10's orbitals, without self-consistency. There is no vibrational energy, substrate or electrode. The cell has 24 cation sites, 4 in each layer, so the dopants aren't dilute. At each depth the learned potential PET-MAD, with an electrostatic term of ours, searched their sites and surroundings, from the undoped film's r²SCAN+rVV10 structure. The dopants stay in the named layers of cations, or for an anion beside them, and anything that only balances their charge may lie about a layer further. The middle is only 2 layers under a face's, so it isn't the bulk. It is both central layers, which dopants may share, so the sign of the vacuum's step there can depend on which the search took. r²SCAN+rVV10 relaxed the lowest few, with every atom free and steps from PET-MAD, and the other functionals' values are single points on the lowest that keeps the phase, or failing that the lowest. For the solution energy the undoped film takes up 1 cation of rock-salt CaO and gives off 1 cation of monoclinic HfO2. By our own mark, a doped film keeps its phase if the bonds of the half of its cations that lie furthest from the dopants are, as vectors, within 0.16 Å of the undoped film's on average.", "known_errors": ["r²SCAN+rVV10's segregation energies, against 4 estimated from annealed surfaces (Y in ZrO2 and Al2O3, Ca in MgO and Mg in Al2O3): 143% off on average (our mark is 50%), and 3 are too large in size; 4 of 4 have the right sign. This missed our marks. Their trends across dopants, and the solution energies, are unchecked.", "The crystals' ionisation energies in HSE06, one-shot or self-consistent, against 9 from photoemission on oxides and GaN: 7% off on average (our mark is 10%), and 3 are too large in size; the changes between them are 71% off (mark 50%), and 24 of 27 go the right way. This missed our marks.", "A search with twice the effort, from another seed, found a lower form, by over 0.05 eV a cell, in 3 of 35 of the dopants' depths that keep their phase. The largest gain was 1.05 eV a cell, or 70% of their mean solution energy.", "In PBEsol, Quantum ESPRESSO's energies for each area differ from VASP's by 1.1% on average, in 82 of our bare films.", "On average over the 348 of our bare HfO2 films that had both, one-shot HSE06 differs from self-consistent HSE06 by 0.3% in the energy for each area, +0.05 eV (+0.6%) in the ionisation energy and +0.13 eV (+2.5%) in the gap.", "Another code, our DFT code, with its own PAW files, puts the polar, antipolar and tetragonal crystals' r²SCAN+rVV10 energies over the monoclinic's within 2.1 meV per cation of VASP's, and within 3.5%.", "A dopant's own empty level may be further off. One-shot gaps are wider than self-consistent ones by 10% in TiO2, 32% in CeO2, and within 5% of them in our other compounds that had both.", "A doped film often has several nearly tied forms, and which is lowest can change the vacuum's step by 1 eV, or as much as its whole size."], "doubts": ["Some of these results are doubtful; see the notes after them."], "thickness_at_the_crystal's_density_nm": 1.57, "segregation_energy_eV_per_Ca": {"about": "The film's energy with the dopants there, over that with them in its middle.", "in the top layer": {"r²SCAN+rVV10": -1.561, "r²SCAN": -1.415, "PBEsol": -1.375, "LDA": -1.501, "one-shot HSE06": -1.314, "methods_agree_on_the_sign": "yes"}, "in the second layer": {"r²SCAN+rVV10": -0.747, "r²SCAN": -0.653, "PBEsol": -0.726, "LDA": -0.838, "one-shot HSE06": -0.63, "methods_agree_on_the_sign": "yes"}}, "about_the_edges": "Against the vacuum beside each face. The film's own edges are its last filled and first empty levels, wherever in the film they lie.", "the_undoped_film's_own_edges_eV": {"r²SCAN+rVV10": {"top": {"ionisation_energy": 7.66, "electron_affinity": 3.38}, "bottom": {"ionisation_energy": 7.66, "electron_affinity": 3.38}, "gap": 4.29}, "one-shot HSE06": {"top": {"ionisation_energy": 8.44, "electron_affinity": 2.91}, "bottom": {"ionisation_energy": 8.43, "electron_affinity": 2.9}, "gap": 5.53}}, "about_the_sites": "Coordinations are Hoppe's effective ones, with their weighted bond lengths, and charges are Bader's. A vacancy's place is the undoped film's O site that is left over when the others are paired with the doped film's anions. Those often move so that two or more sites share the vacancy, and another of them, a few Å away, could then as well have been given.", "with_the_dopants": {"in the top layer": {"search": "PET-MAD relaxed 579 starts, of which 55 left the phase, and r²SCAN+rVV10 relaxed 4. Of PET-MAD's starts, 7 came from the forms that like dopants or hosts take. The others ended -0.69 (out of the phase), +0.01 and +0.01 eV from this one.", "r²SCAN+rVV10_change_in_the_bonds_far_from_them_A": 0.02, "that_change_in_each_layer_from_the_top_A": [0.73, 0.31, 0.1, 0.03, 0.02, 0.01], "solution_energy_eV_per_Ca": {"r²SCAN+rVV10": -0.164, "r²SCAN": -0.121, "PBEsol": -0.224, "LDA": -0.374, "one-shot HSE06": -0.17, "methods_agree_on_the_sign": "yes"}, "change_from_the_undoped_film_in_the_top's_vacuum_over_the_bottom's_eV": {"r²SCAN+rVV10": -0.9, "r²SCAN": -0.9, "PBEsol": -0.87, "LDA": -0.86}, "the_film's_own_edges_eV": {"r²SCAN+rVV10": {"top": {"ionisation_energy": 6.78, "electron_affinity": 2.57}, "bottom": {"ionisation_energy": 7.67, "electron_affinity": 3.47}, "gap": 4.2}, "one-shot HSE06": {"top": {"ionisation_energy": 7.55, "electron_affinity": 2.29}, "bottom": {"ionisation_energy": 8.45, "electron_affinity": 3.19}, "gap": 5.26}}, "r²SCAN+rVV10_sites": [{"what": "Ca", "depth_under_the_top_layer_A": -0.37, "coordination": 3.3, "bond_A": 2.242, "bader_charge_e": 1.6}, {"what": "O vacancy", "depth_under_the_top_layer_A": -1.08, "distances_to_those_before_A": [2.41]}]}, "in the second layer": {"search": "PET-MAD relaxed 659 starts, of which 77 left the phase, and r²SCAN+rVV10 relaxed 5. Of PET-MAD's starts, 11 came from the forms that like dopants or hosts take. The others ended +0.40, +0.40, +0.53 and +0.58 eV from this one.", "r²SCAN+rVV10_change_in_the_bonds_far_from_them_A": 0.03, "that_change_in_each_layer_from_the_top_A": [0.58, 0.42, 0.18, 0.03, 0.02, 0.01], "solution_energy_eV_per_Ca": {"r²SCAN+rVV10": 0.649, "r²SCAN": 0.641, "PBEsol": 0.425, "LDA": 0.288, "one-shot HSE06": 0.514, "methods_agree_on_the_sign": "yes"}, "change_from_the_undoped_film_in_the_top's_vacuum_over_the_bottom's_eV": {"r²SCAN+rVV10": -0.16, "r²SCAN": -0.16, "PBEsol": -0.17, "LDA": -0.17}, "the_film's_own_edges_eV": {"r²SCAN+rVV10": {"top": {"ionisation_energy": 7.52, "electron_affinity": 3.21}, "bottom": {"ionisation_energy": 7.67, "electron_affinity": 3.36}, "gap": 4.31}, "one-shot HSE06": {"top": {"ionisation_energy": 8.29, "electron_affinity": 2.73}, "bottom": {"ionisation_energy": 8.45, "electron_affinity": 2.89}, "gap": 5.56}}, "r²SCAN+rVV10_sites": [{"what": "Ca", "depth_under_the_top_layer_A": 2.33, "coordination": 6.4, "bond_A": 2.334, "bader_charge_e": 1.58}, {"what": "O vacancy", "depth_under_the_top_layer_A": -1.17, "distances_to_those_before_A": [3.77]}]}, "in the middle": {"search": "PET-MAD relaxed 610 starts, of which 233 left the phase, and r²SCAN+rVV10 relaxed 6. Of PET-MAD's starts, 9 came from the forms that like dopants or hosts take. The others ended -0.09 (out of the phase), +0.11, +0.11, +0.11 and +0.12 eV from this one.", "r²SCAN+rVV10_change_in_the_bonds_far_from_them_A": 0.15, "that_change_in_each_layer_from_the_top_A": [0.04, 0.07, 0.16, 0.41, 0.49, 0.44], "solution_energy_eV_per_Ca": {"r²SCAN+rVV10": 1.396, "r²SCAN": 1.294, "PBEsol": 1.151, "LDA": 1.127, "one-shot HSE06": 1.143, "methods_agree_on_the_sign": "yes"}, "change_from_the_undoped_film_in_the_top's_vacuum_over_the_bottom's_eV": {"r²SCAN+rVV10": 0.53, "r²SCAN": 0.53, "PBEsol": 0.48, "LDA": 0.47}, "the_film's_own_edges_eV": {"r²SCAN+rVV10": {"top": {"ionisation_energy": 7.67, "electron_affinity": 3.86}, "bottom": {"ionisation_energy": 7.14, "electron_affinity": 3.33}, "gap": 3.82}, "one-shot HSE06": {"top": {"ionisation_energy": 8.45, "electron_affinity": 3.39}, "bottom": {"ionisation_energy": 7.92, "electron_affinity": 2.86}, "gap": 5.06}}, "r²SCAN+rVV10_sites": [{"what": "Ca", "depth_under_the_top_layer_A": 7.92, "coordination": 5.7, "bond_A": 2.268, "bader_charge_e": 1.57}, {"what": "O vacancy", "depth_under_the_top_layer_A": 9.05, "distances_to_those_before_A": [1.99]}]}}, "r²SCAN+rVV10_structure_with_the_dopants_in_the_top_layer": {"cell_A": [[5.015, 0.0, 0.0], [0.0, 10.076, 0.0], [0.0, 0.0, 29.2]], "fractional_positions": {"O": "0.0448 0.7490 0.7607; 0.3987 0.4565 0.7577; 0.7963 0.2221 0.7566; 0.9144 0.5290 0.7031; 0.1333 0.9840 0.7011; 0.5248 0.7419 0.6960; 0.4613 0.2468 0.6774; 0.6219 0.9852 0.6721; 0.4432 0.5021 0.6703; 0.9593 0.2883 0.6662; 0.0225 0.7567 0.6652; 0.0925 0.0556 0.6133; 0.0434 0.5371 0.6092; 0.5420 0.7544 0.6010; 0.5344 0.2532 0.5901; 0.5428 0.0026 0.5856; 0.5261 0.5025 0.5842; 0.0688 0.8055 0.5753; 0.0445 0.2886 0.5715; 0.9345 0.0480 0.5215; 0.9430 0.5515 0.5209; 0.4702 0.7485 0.5078; 0.4590 0.2494 0.5037; 0.4674 0.9982 0.4962; 0.4724 0.4985 0.4941; 0.9428 0.7983 0.4829; 0.9362 0.2992 0.4805; 0.0649 0.0476 0.4313; 0.0605 0.5471 0.4305; 0.5344 0.7489 0.4174; 0.5383 0.2483 0.4155; 0.5335 0.9976 0.4047; 0.5295 0.4977 0.4030; 0.0597 0.7952 0.3924; 0.0622 0.2945 0.3908; 0.9511 0.0380 0.3396; 0.9532 0.5371 0.3389; 0.4784 0.7459 0.3289; 0.4754 0.2459 0.3278; 0.4810 0.9945 0.3101; 0.4839 0.4939 0.3086; 0.9598 0.7795 0.3025; 0.9564 0.2801 0.3011; 0.0064 0.0085 0.2464; 0.0083 0.5099 0.2458; 0.4976 0.7433 0.2401; 0.4949 0.2409 0.2393", "Ca": "0.2064 0.1717 0.7369", "Hf": "0.2488 0.6115 0.7255; 0.6855 0.3686 0.7189; 0.8487 0.8574 0.7158; 0.7308 0.6178 0.6413; 0.3001 0.8963 0.6391; 0.7477 0.1400 0.6354; 0.2597 0.3676 0.6274; 0.2561 0.6329 0.5542; 0.2695 0.1206 0.5496; 0.7412 0.8722 0.5424; 0.7305 0.3775 0.5382; 0.7384 0.6253 0.4617; 0.7354 0.1238 0.4611; 0.2675 0.8731 0.4511; 0.2682 0.3732 0.4494; 0.2597 0.6249 0.3709; 0.2636 0.1239 0.3708; 0.7388 0.8724 0.3605; 0.7379 0.3718 0.3597; 0.7450 0.6259 0.2778; 0.7420 0.1258 0.2777; 0.2594 0.8693 0.2720; 0.2594 0.3688 0.2712"}}, "notes_on_the_results": {"doubts": ["The film with the dopants in the top layer is only metastable. Another, in which the bonds far from them change by 0.38 Å, lies 0.69 eV a cell lower in r²SCAN+rVV10. No barrier towards the lower film was calculated, so this one may only rest on a shoulder on the way there.", "PET-MAD hasn't shown that the film with the dopants in the second layer returns to its phase with the host's own atoms put back, so its values may include a lasting rearrangement of the host.", "The film with the dopants in the middle is only metastable. Another, in which the bonds far from them change by 0.27 Å, lies 0.09 eV a cell lower in r²SCAN+rVV10. No barrier towards the lower film was calculated, so this one may only rest on a shoulder on the way there.", "With the dopants in the second layer, the O vacancy has ended at or partly at the top face, so the values there include its own segregation.", "With the dopants in the middle, the bonds of a face's layer change by 0.44 Å, though the film passes our mark, so the values that count from it include that rearrangement.", "The undoped film may have such a lower form too, whether or not its own record has found one, so this doesn't show that the dopants cause it."]}, "run_times": ["a crystal's r²SCAN+rVV10 relaxation in VASP, with steps from PET-MAD, 2 runs (2 to 12 atoms): 96 to 430 s each on 8 vCPUs (AMD EPYC).", "a search of the faces with the learned potential PET-MAD, 4 runs (36 to 72 atoms): 100 to 260 s each on 16 vCPUs (AMD EPYC, Intel Xeon).", "a film's r²SCAN+rVV10 relaxation in VASP, with steps from PET-MAD, 19 runs (36 to 72 atoms): 652 to 1,913 s each on 16 vCPUs (AMD EPYC, Intel Xeon).", "a search of the dopants' sites with the learned potential PET-MAD, 12 runs (71 atoms): 210 to 524 s each on 32 vCPUs (AMD EPYC, Intel Xeon).", "a search of the dopants' sites with the learned potential PET-MAD, 5 runs (71 atoms): 31 to 179 s each on 8 vCPUs (AMD EPYC, Intel Xeon).", "a film's single points in VASP, in r²SCAN+rVV10, r²SCAN, PBEsol and the LDA, with Bader's charges by critic2, 4 runs (71 to 72 atoms): 1,168 to 1,748 s each on 16 vCPUs (AMD EPYC, Intel Xeon).", "a film's one-shot HSE06 single point in VASP, after one in r²SCAN+rVV10, 4 runs (71 to 72 atoms): 709 to 1,207 s each on 16 vCPUs (AMD EPYC, Intel Xeon).", "a crystal's single points in VASP, in r²SCAN+rVV10, r²SCAN, PBEsol and the LDA, with Bader's charges by critic2, 2 runs (2 to 24 atoms): 56 to 468 s each on 8 vCPUs (AMD EPYC).", "a crystal's one-shot HSE06 single point in VASP, after one in r²SCAN+rVV10, 3 runs (2 to 24 atoms): 34 to 284 s each on 8 vCPUs (AMD EPYC).", "a crystal's r²SCAN+rVV10 relaxation in VASP, with steps from PET-MAD (12 atoms): 473 s on 16 vCPUs (AMD EPYC).", "a crystal's single points in VASP, in r²SCAN+rVV10, r²SCAN, PBEsol and the LDA, with Bader's charges by critic2 (12 atoms): 176 s on 16 vCPUs (AMD EPYC)."]}